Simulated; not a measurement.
{"formula": "Sr(NO3)2", "space_group": "Fdd2", "property": "refractive index and optical absorption", "method": {"name": "r²SCAN by independent particles, moved to HSE06's gap, without excitons, local fields, phonons or spin–orbit coupling", "program": "dft", "known_error": "In our tests on 54 crystals with direct gaps over 1.2 eV, it missed the refractive index measured below the gap by 3% on average, while Abbe numbers were about a quarter too high, and absorption near the edge was often only half the measured."}, "notes": ["Local fields, which are strong in a molecule or a molecular ion, would lower the index most along its bonds, and can halve the birefringence.", "The nitrate ion also absorbs light near 4.1 eV, by an excitation within the ion, which a band gap leaves out (in water at 303 nm: Holliman et al., 2017, Sci. Rep. 7, 11105).", "Coordinates of k are in the reciprocal axes of the conventional cell.", "The remaining notes are on the crystal's structure and ground state.", "The gap in r²SCAN is typically 20 to 30% too narrow, by our tests."], "caution": "The crystal's structure or ground state is in some doubt; see the notes after the results.", "structure": {"cell": {"a": 11.276, "b": 12.289, "c": 6.965}, "sites": [["Sr", "8a", 0, 0, 0], ["N", "16b", 0.0265, 0.215, 0.6307], ["O", "16b", 0.0186, 0.3642, 0.2162], ["O", "16b", 0.0352, 0.1994, 0.1182], ["O", "16b", 0.1235, 0.4601, 0.8096]], "relaxed_in": "r²SCAN", "starting_structure": "a calculated one from the Alexandria database"}, "values": {"refractive_index_at_long_wavelengths": 1.62, "electronic_permittivity": 2.64, "refractive_index_at_589_nm": 1.65, "refractive_index_at_589_nm_by_polarisation": {"along a": 1.72, "along b": 1.7, "along c": 1.51}, "birefringence_at_long_wavelengths": 0.193, "birefringence_at_589_nm": 0.206, "abbe_number": 40, "onset_of_direct_absorption_at_1_per_μm_eV": 5.48, "onset_above_band_gap_eV": 0.08, "onset_of_direct_absorption_at_10_per_μm_eV": 6.53, "direct_absorption_at_589_nm_per_μm": 0, "efficiency_of_an_ideal_solar_cell_0.5_μm_thick_by_direct_absorption_percent": 0.0}, "measured": ["Measured on Sr(NO3)2 (Pa-3): electronic permittivity 2.46.", "Measured on Sr(NO3)2 (cubic, Pa-3): refractive index 1.567 (at 589 nm).", "Measured on Sr(NO3)2 (cubic, Pa-3): refractive index 1.5878 (at 589 nm).", "Measured on Sr(NO3)2 (Pa-3): refractive index 1.588 (single crystal, at 589 nm, 298 K).", "Measured on Sr(NO3)2 (Pa-3): refractive index 1.567 (at 589.3 nm, 293 K).", "Measured on Sr(NO3)2 (cubic, Pa-3): refractive index 1.5665 (at 589 nm)."], "ground_state": {"method": "r²SCAN", "program": "dft", "energy_above_hull_meV_per_atom": 29, "magnetic_order": "none"}, "notes_on_the_results": {"notes": ["Every transition is moved up by 1.48 eV, which makes the least direct gap 5.41 eV, as in HSE06. That is also its band gap.", "The transition across r²SCAN's least direct gap, at a point near k = (0.71, 0, 0), is forbidden or nearly so: its Kane energy 2|p|²/m is under 0.01 eV. The first transition at that point whose mean Kane energy is 1 eV or more lies 1.46 eV higher.", "Some polarisation reaches 1 per μm at 5.46 eV, and at 5.58 eV all of them do, a spread of 0.12 eV. By axis, it is first reached at 5.51 eV along a, 5.46 eV along b and 5.58 eV along c.", "Up to 12 eV, the mean ε₂, smoothed by 0.1 eV, has peaks of 0.37 at 5.7 eV, 7.4 at 7.2 eV and 0.44 at 9.6 eV.", "The onsets share the error of HSE06's gap. In our tests on crystals other than halides to which it gave 4 to 6 eV, HSE06 missed 14 measured band gaps by 0.4 eV on average, nearly always too narrow, and 28 edges of absorption by as much, either way.", "The remaining notes are on the crystal's structure and ground state.", "The crystal lies 29 meV per atom above another structure of this formula, a measured one (COD 9011344) in space group Pa-3."]}, "run_times": {"this_property": ["HSE06 single point with band energies (18 atoms, 3×3×3 k-mesh, bands at 6 k-points): 20 s on 16 vCPUs (AMD EPYC).", "r²SCAN single point with independent-particle optics (18 atoms, 72 k-points, 36-point k-mesh for the optics, 119 bands, k·p interpolation between the k-points): 56 s on 4 vCPUs (AMD EPYC).", "r²SCAN single point with independent-particle optics (18 atoms, 72 k-points, 1 k-point for the optics, 41 empty bands): 27 s on 4 vCPUs (AMD EPYC).", "Together these used 11 vCPU-minutes."]}}